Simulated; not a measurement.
{"formula": "Sr2LaCu3O6", "space_group": "P4/mmm", "property": "refractive index and optical absorption", "method": {"name": "r²SCAN by independent particles, moved to HSE06's gap, without excitons, local fields, phonons or spin–orbit coupling", "program": "dft", "known_error": "We have no test on magnets, and in our tests on 54 other crystals with direct gaps over 1.2 eV, it missed the refractive index measured below the gap by 3% on average."}, "notes": ["The onsets share the error of HSE06's gap. In our tests on nine magnetic oxides of copper, HSE06's gap was always wider than the measured one, by 1.4 eV on average.", "The remaining notes are on the crystal's structure and ground state.", "r²SCAN binds monovalent Cu in oxides too weakly against divalent Cu and the metal, by about 0.1 eV for each Cu atom in our test against measurement. So it makes Cu₂O unstable against CuO and Cu, though the real one is stable.", "r²SCAN can choose the wrong magnetic order, or give one to a crystal that really has none."], "caution": "Some of these results are doubtful; see the notes after them.", "structure": {"cell": {"a": 3.838, "c": 11.68}, "sites": [["Sr", "2g", 0, 0, 0.3059], ["La", "1a", 0, 0, 0], ["Cu", "1d", 0.5, 0.5, 0.5], ["Cu", "2h", 0.5, 0.5, 0.155], ["O", "2h", 0.5, 0.5, 0.3465], ["O", "4i", 0, 0.5, 0.1388]], "relaxed_in": "r²SCAN", "starting_structure": "a calculated one from the Alexandria database"}, "values": {"refractive_index_at_long_wavelengths": 2.2, "electronic_permittivity": 4.84, "refractive_index_at_589_nm": 2.34, "refractive_index_at_589_nm_by_polarisation": {"across c": 2.46, "along c": 2.07}, "birefringence_at_long_wavelengths": 0.286, "birefringence_at_589_nm": 0.396, "abbe_number": null, "onset_of_direct_absorption_at_1_per_μm_eV": 2.91, "onset_above_band_gap_eV": 0.55, "onset_of_direct_absorption_at_10_per_μm_eV": 3.48, "direct_absorption_at_589_nm_per_μm": 0, "efficiency_of_an_ideal_solar_cell_0.5_μm_thick_by_direct_absorption_percent": 4.3}, "ground_state": {"method": "r²SCAN", "program": "dft", "energy_above_hull_meV_per_atom": 34, "magnetic_order": "antiferromagnetic"}, "notes_on_the_results": {"notes": ["Every transition is moved up by 2.37 eV, which makes the least direct gap 2.91 eV, as in HSE06. The band gap in HSE06 is 2.37 eV, and without phonons nothing is absorbed between the two.", "The transition across r²SCAN's least direct gap is weak: its Kane energy 2|p|²/m is 0.02 eV, as a mean over polarisations (0.03 across c and 0.00 along c). Several states lie at each end, and the Kane energy is summed over those at one end. The first transition at that point whose mean Kane energy is 1 eV or more lies 2.39 eV higher.", "Some polarisation reaches 1 per μm at 2.91 eV, and at 3.00 eV all of them do, a spread of 0.08 eV. By axis, it is first reached at 2.91 eV across c and 3.00 eV along c.", "Up to 10 eV, the mean ε₂, smoothed by 0.1 eV, has peaks of 9.1 at 3.8 eV and 5.0 at 6.0 eV.", "The mean index rises by 0.1385 from 656 to 486 nm, for an Abbe number of 9.7, which doesn't count, since with phonons the crystal would absorb some of that light across its indirect gap.", "Sunlight (AM1.5G) offers 8.0 mA/cm² above the band gap of 2.37 eV, of which a film 500 nm thick on a mirror, with no reflection at its front, absorbs 2.3 by direct transitions. With only the radiative loss of a perfect absorber with that gap, a film's efficiency would be 4.3%. With so indirect a gap a real film also absorbs with a phonon's help, as silicon does, and could be far more efficient. That is as uncertain as the absorption near the edge.", "The shift exceeds the gap that it corrects, so the strength of the absorption near the edge is uncertain. Where that absorption is strong, the index is uncertain too, even at long wavelengths. In a magnet one shift for all transitions is crude, and those within an ion's own shell, which colour many such crystals, are missing. r²SCAN misplaces the f levels of La, so the transitions from or to them are unreliable.", "The remaining notes are on the crystal's structure and ground state.", "Without a U, the gap in r²SCAN of a compound with moments on an open d shell can be several times too narrow."]}, "run_times": {"this_property": ["HSE06 single point with band energies (24 atoms, 18 k-points, bands at 5 k-points, spin-polarised): 47 s on 16 vCPUs (AMD EPYC).", "r²SCAN single point with independent-particle optics (24 atoms, 128 k-points, 242 bands, k·p interpolation between the k-points, spin-polarised): 1.8 min on 16 vCPUs (AMD EPYC).", "r²SCAN single point with independent-particle optics (24 atoms, 128 k-points, 1 k-point for the optics, 76 empty bands, spin-polarised): 31 s on 16 vCPUs (AMD EPYC).", "Together these used 49 vCPU-minutes."]}}